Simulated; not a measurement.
{"formula": "GaSn2Ge", "space_group": "I-42d", "property": "orbital make-up of the electronic states", "method": {"name": "r²SCAN, with Löwdin's projections of the states", "program": "our DFT code", "known_error": "In our tests on 61 crystals, our DFT code and VASP agreed within 0.05 eV on a centre and 1 point on a share nine times in ten, but another choice of orbitals often changes a share by 10 to 60% of itself, and typically moves a centre by 0.1 eV, or by 0.3 for an early metal's d and 0.7 for a metal's p."}, "notes": ["Our DFT code projects the states on free atoms' orbitals, made orthogonal by Löwdin's method, and our own script averages over energy, so counts and shares are approximate.", "A shell's centre is the mean energy of the middle 80% of its filled states, over all its element's atoms, and its marks are the means around their 10% and 90% points. Its count includes its share of the bonds, so a formally empty shell has one too.", "Energies are from the Fermi level, and states are counted down to −17 eV. A shell may have gaps between its marks, so its centre is a mean and needn't be a level. Weight in a distant band can pull a mark far out, and the centre too.", "Densities of states are of both spins, and are converged to about 5%, except beside narrow peaks and in dips. Those at the Fermi level are averaged over about 0.1 eV, so beside a steep edge they take in its tail.", "The rest of the states lies in shells that aren't named, such as most elements' outer s, or in no orbital, as between the atoms.", "These states are calculated without spin–orbit coupling, which would split Sn 5p.", "The remaining notes are on the crystal's structure and ground state.", "r²SCAN puts grey tin, the reference for Sn, about 0.1 eV per atom too far below white tin, the metal (against the real difference in Mehl et al., arXiv:2010.07168). So a metal's formation energy can be about 0.1 eV too high for each Sn atom, as our fit to measured intermetallics also finds, with a wide scatter. That changes its energy above the hull only where elemental Sn is a competing phase."], "structure": {"cell": {"a": 6.198, "c": 12.077}, "sites": [["Ga", "4a", 0, 0, 0], ["Sn", "8d", 0.2501, 0.25, 0.125], ["Ge", "4b", 0, 0, 0.5]], "relaxed_in": "r²SCAN", "starting_structure": "a calculated one from the Alexandria database"}, "values": {"filled_shells": {"Ga 4s": {"electrons_per_atom": 1.2, "centre_eV": -6.23, "lower_mark_eV": -8.9, "upper_mark_eV": -2.8}, "Ga 4p": {"electrons_per_atom": 2.1, "centre_eV": -2.62, "lower_mark_eV": -7.8, "upper_mark_eV": -0.4}, "Sn 5s": {"electrons_per_atom": 1.3, "centre_eV": -7.19, "lower_mark_eV": -9.9, "upper_mark_eV": -3.4}, "Sn 5p": {"electrons_per_atom": 2.4, "centre_eV": -2.56, "lower_mark_eV": -7.6, "upper_mark_eV": -0.5}, "Ge 4s": {"electrons_per_atom": 1.4, "centre_eV": -8.39, "lower_mark_eV": -10.3, "upper_mark_eV": -4.2}, "Ge 4p": {"electrons_per_atom": 2.8, "centre_eV": -2.6, "lower_mark_eV": -7.0, "upper_mark_eV": -0.7}}, "states_at_the_fermi_level_per_eV_per_atom": 0.51, "mean_states_per_eV_per_atom_in_ranges_from_the_fermi_level": {"−1.5 to 0 eV": 0.6, "−0.3 to 0 eV": 0.46, "0 to 0.3 eV": 0.44, "0 to 1.5 eV": 0.17}, "shares_at_the_fermi_level_percent": {"Sn 5p": 50, "Ga 4p": 29, "Ge 4p": 17, "Sn 5s": 2, "Ge 4s": 1, "Ga 4s": 1, "the rest": 1}, "states_at_the_fermi_level_per_eV_per_atom_of_its_element": {"Ga 4s": 0.014, "Ga 4p": 0.6, "Sn 5s": 0.016, "Sn 5p": 0.51, "Ge 4s": 0.015, "Ge 4p": 0.34}}, "ground_state": {"method": "r²SCAN", "program": "our DFT code", "energy_above_hull_meV_per_atom": 97, "magnetic_order": "none"}, "notes_on_the_results": {"notes": ["Within 1.5 eV of the Fermi level the density of states, per eV and atom and averaged over about 0.1 eV, is highest (0.84) at −0.95 eV. It stays above half of that from −2.88 to +0.18 eV, which reaches beyond those 1.5 eV. Unaveraged, it is under 0.002, as in a gap or a very light band, from about +1.26 to +1.46 eV."]}, "run_times": {"this_property": ["Our DFT code, r²SCAN single point with density of states (8 atoms, 7×7×7 k-mesh, 12×12×12 k-mesh for the density of states): 42 s on 16 vCPUs (Intel Xeon)."]}}